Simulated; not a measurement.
{"formula": "ScV2O4", "space_group": "I4_1/amd", "property": "orbital make-up of the electronic states", "method": {"name": "r²SCAN+U (U = 1 eV on V), with Löwdin's projections of the states", "program": "our DFT code", "known_error": "In our tests on eleven compounds of Cr to Ni, VASP's U, which acts on other orbitals than our DFT code's, gave the d states 1 to 9 points more of the valence edge, in one made the lowest empty state another band's, and moved the d states' centre up by up to 0.4 eV and the anion's p down by up to 0.6 in the five where those were compared, while another choice of orbitals often changes a share by 10 to 60% of itself."}, "notes": ["Our DFT code projects the states on free atoms' orbitals, made orthogonal by Löwdin's method, and our own script averages over energy, so counts and shares are approximate.", "A shell's centre is the mean energy of the middle 80% of its filled states, over all its element's atoms, and its marks are the means around their 10% and 90% points. Its count includes its share of the bonds, so a formally empty shell has one too.", "What a shell has below the lowest energy that is counted, as in the 2s bands of N, O and F, is left out, so its count can be short.", "Energies are from the Fermi level, and states are counted down to −12 eV. A shell may have gaps between its marks, so its centre is a mean and needn't be a level. Weight in a distant band can pull a mark far out, and the centre too.", "The U lowers the filled states of the shell that it acts on and raises the empty ones, so these figures depend on its size.", "Densities of states are of both spins, and are converged to about 5%, except beside narrow peaks and in dips. Those at the Fermi level are averaged over about 0.1 eV, so beside a steep edge they take in its tail.", "The rest of the states lies in shells that aren't named, such as most elements' outer s, or in no orbital, as between the atoms. Most metals' empty p shells aren't projected on, so their neighbours' counts and shares take in part of that weight.", "The d shell of Sc is wide enough to take in part of the neighbours' states, so its weight in the filled states and at the Fermi level can be too high.", "The remaining notes are on the crystal's structure and ground state.", "r²SCAN+U can choose the wrong magnetic order, or give one to a crystal that really has none."], "caution": "The crystal's structure or ground state is in some doubt; see the notes after the results.", "values": {"filled_shells": {"Sc 3d": {"electrons_per_atom": 1.3, "centre_eV": -5.61, "lower_mark_eV": -6.9, "upper_mark_eV": -2.5}, "V 3d": {"electrons_per_atom": 3.3, "centre_eV": -2.4, "lower_mark_eV": -6.4, "upper_mark_eV": -0.5}, "O 2p": {"electrons_per_atom": 5.0, "centre_eV": -5.41, "lower_mark_eV": -6.8, "upper_mark_eV": -4.0}}, "states_at_the_fermi_level_per_eV_per_atom": 0.14, "mean_states_per_eV_per_atom_in_ranges_from_the_fermi_level": {"−1.5 to 0 eV": 0.47, "−0.3 to 0 eV": 0.14, "0 to 0.3 eV": 0.16, "0 to 1.5 eV": 0.095}, "shares_at_the_fermi_level_percent": {"V 3d": 85, "O 2p": 11, "Sc 3d": 3, "the rest": 1}, "states_at_the_fermi_level_per_eV_per_atom_of_its_element": {"Sc 3d": 0.028, "V 3d": 0.43, "O 2p": 0.029}}, "structure": {"origin_choice": 2, "cell": {"a": 5.995, "c": 8.836}, "sites": [["Sc", "4a", 0, 0.75, 0.125], ["V", "8d", 0, 0, 0.5], ["O", "16h", 0, 0.0131, 0.2615]], "relaxed_in": "r²SCAN+U (U = 1 eV on V)", "starting_structure": "a calculated one from the Open Quantum Materials Database"}, "ground_state": {"method": "r²SCAN+U", "program": "our DFT code", "energy_above_hull_meV_per_atom": 27, "magnetic_order": "antiferromagnetic"}, "notes_on_the_results": {"notes": ["Within 1.5 eV of the Fermi level the density of states, per eV and atom and averaged over about 0.1 eV, is highest (1.52) at −1.00 eV. It stays above half of that from −1.18 to −0.93 eV. Within 1.5 eV of the Fermi level it is lowest (0.000) at +1.25 eV.", "The remaining notes are on the crystal's structure and ground state.", "The electrons with a U may settle in several states, and this is the lowest that a search found in this cell.", "The crystal comes out as a metal with its U, which suits insulators: a U favours moments, and an order of charges or orbitals that would open a gap can be missed."]}, "run_times": {"this_property": ["Our DFT code, r²SCAN+U single point with density of states (14 atoms, 7×7×7 k-mesh, 15×15×15 k-mesh for the density of states, spin-polarised): 57 s on 16 vCPUs (AMD EPYC)."]}}